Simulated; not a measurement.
{"formula": "Cu2FeO4", "space_group": "Imma", "property": "effective masses", "method": {"name": "r²SCAN+U without spin–orbit coupling or phonons, as the bare bands' conductivity masses, averaged over each edge's carriers at 300 K", "program": "The DFT code and BoltzTraP2 26.3.1", "known_error": "Our tests don't cover masses that fail their checks, or that are from a gap under 0.1 eV."}, "notes": ["These masses can depend strongly on the U, and with the same U two codes differed by a quarter in one of our tests. Real carriers in such a crystal may hop as small polarons, which are left out.", "The remaining notes are on the crystal's structure and ground state.", "r²SCAN binds monovalent Cu in oxides too weakly against divalent Cu and the metal, by about 0.1 eV for each Cu atom in our test against measurement. So it makes Cu₂O unstable against CuO and Cu, though the real one is stable.", "r²SCAN+U can choose the wrong magnetic order, or give one to a crystal that really has none."], "caution": "Some of these results are doubtful; see the notes after them.", "values": {"electron_mass_mₑ": null, "hole_mass_mₑ": null}, "structure": {"cell": {"a": 6.06, "b": 6.039, "c": 7.828}, "sites": [["Cu", "4c", 0.25, 0.25, 0.25], ["Cu", "4e", 0, 0.25, 0.6195], ["Fe", "4a", 0, 0, 0], ["O", "8h", 0, 0.0287, 0.2544], ["O", "8i", 0.2202, 0.25, -0.0018]], "relaxed_in": "r²SCAN+U (U = 2.5 eV on Fe)", "starting_structure": "a calculated one, made by putting other elements into a structure from the Materials Project or the Crystallography Open Database and relaxing it with the learned potential PET-OMat"}, "ground_state": {"method": "r²SCAN+U", "program": "dft", "energy_above_hull_meV_per_atom": 80, "magnetic_order": "antiferromagnetic"}, "notes_on_the_results": {"notes": ["Carrier masses, by BoltzTraP2 on the DFT code's bands in r²SCAN+U without spin–orbit coupling, whose gap is 0.07 eV. They are averaged over the carriers in all of a band edge's valleys at 300 K, with one relaxation time. The figures in these notes are only a guide, and aren't given as values.", "Electrons: 1.03 mₑ along b, 3.63 along c and 6.72 along a, with a harmonic mean of 2.15. Their density-of-states mass, with all bands and valleys, is 2.92 mₑ. At the edge's own wavevector, the next band of its spin lies 0.47 eV higher. Among the states within 0.1 eV of the edge, that vertical distance falls to about 0.09 eV.", "Holes: 0.87 mₑ along a, 2.26 along b and 31.3 along c, with a harmonic mean of 1.84. Their density-of-states mass, with all bands and valleys, is 2.83 mₑ. At the edge's own wavevector, the next band of its spin lies 0.08 eV lower. Among the states within 0.1 eV of the edge, that vertical distance falls to zero.", "The magnetic cell is twice as large as the crystal's primitive cell. That folds the bands, so the next band can be the same one, brought from another wavevector.", "With a gap under 0.1 eV the masses are unsure, since a slight error in the levels could close it, or change a light mass greatly.", "The remaining notes are on the crystal's structure and ground state.", "Another structure of this formula, one from Alexandria in space group I4_1/amd, lies 15 meV per atom below the crystal.", "In its magnetic order, a distortion shifts atoms by up to 0.02 Å, which is averaged out in the structure that is given.", "The crystal has moments on Cu, which has no U, and in our tests on such compounds so narrow a gap in r²SCAN+U was typically a seventh of HSE06's."]}, "run_times": {"this_property": ["r²SCAN+U single point with band energies, 6 runs (28 atoms, 384 k-points, spin-polarised): from 58 s (bands at 16 k-points) to 4.6 min (bands at 320 k-points) on 16 vCPUs (AMD EPYC), summing to 16 min.", "BoltzTraP2, band interpolation and Boltzmann transport (28 atoms, 16 bands, 522 irreducible k-points): 27 s on 4 vCPUs (AMD EPYC).", "Together these used 4.4 vCPU-hours."]}}